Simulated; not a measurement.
{"formula": "MnFe3", "space_group": "I4/mmm", "property": "relaxed structure and formation energy", "method": {"name": "r²SCAN", "program": "dft", "known_error": "On magnetic metals in our tests, it missed measured formation enthalpies by 0.08 eV per atom and volumes by 2% on average. Its competing phases and elements may have used one too. Put on one zero, their energies agreed within 0.13 meV per atom in nine of ten, but about one magnetic run in fifty ended in another state."}, "notes": ["A learned potential took the relaxation's first steps, and DFT finished it. No distortion of lower symmetry was looked for, except any that an order of spins or orbitals brings, so the crystal may be unstable against one.", "The hull is built from a list of measured and predicted phases of these elements, in the same method. Most of those were relaxed by a learned potential and then loosely by DFT, which in a few left the potential's cell as it was.", "In our tests the cohesive energies of 22 transition metals missed by 0.4 eV per atom on average, and a compound carries its elements' errors in proportion.", "The states at the Fermi level are averaged over about 0.1 eV.", "A label such as Fe1 counts that element's sites, in the structure's order.", "The formation energy is relative to antiferromagnetic δ-Mn (lower in r²SCAN than its usual form) and ferromagnetic bcc Fe.", "r²SCAN puts the magnetic metals Cr, Fe and Co too low in energy beside many of their compounds, so one that has been made can seem unstable, most of all where that element is among its competing phases. In our tests, the formation energies of CoSb, Co₂P, Zr₂Co, HfCo₂, FeGe, FeSi and Cr₃Si lay about 0.1 to 0.2 eV per atom above measured ones, but those of Pt's alloys with Cr or Fe (CrPt₃, FePt, FePt₃ and Fe₃Pt) lay about as far below.", "r²SCAN can give a metal moments that are too large, or that the real one lacks, and can choose the wrong order."], "caution": "Some of these results are doubtful; see the notes after them.", "structure": {"cell": {"a": 3.817, "c": 6.741}, "sites": [["Mn", "2a", 0, 0, 0], ["Fe", "2b", 0, 0, 0.5], ["Fe", "4d", 0, 0.5, 0.25]], "relaxed_in": "r²SCAN", "before_relaxation": {"source": "a calculated one from the Alexandria database", "space_group": "Pmmn", "origin_choice": 2, "cell": {"a": 3.954, "b": 4.94, "c": 4.326}, "sites": [["Mn", "2a", 0.25, 0.25, 0.1657], ["Fe", "2b", 0.25, 0.75, 0.1686], ["Fe", "4e", 0.25, 0.0008, 0.6655]]}}, "values": {"formation_energy_eV_per_atom": 0.106, "energy_above_hull_meV_per_atom": 106, "cohesive_energy_eV_per_atom": 4.2, "band_gap_eV": 0.0, "states_at_fermi_level_per_eV_per_atom": 0.43, "unenhanced_sommerfeld_coefficient_mJ_per_K2_per_mol_of_atoms": 1.01, "density_g_per_cm3": 7.52, "volume_Å3_per_atom": 12.28, "magnetic_order": "ferrimagnetic", "kind_of_order_is_decided_in_this_method": true, "net_moment_μB_per_formula_unit": 7.69, "dimensions_of_bonding": 3, "is_polar": false, "nearest_neighbours_Å": {"Fe–Fe": 2.55, "Mn–Fe": 2.55}, "neighbours": {"Mn": "12 Fe (8 at 2.55 and 4 at 2.70 Å) [cuboctahedron]", "Fe1": "8 Fe at 2.55 Å and 4 Mn at 2.70 Å [cuboctahedron]", "Fe2": "4 Mn at 2.55 Å and 8 Fe (4 at 2.55 and 4 at 2.70 Å) [cuboctahedron]"}, "shortest_distances_of_other_pairs_Å": {"Mn–Mn": 3.82}, "lowest_mixture_of_other_formulas": [{"formula": "Fe", "share_of_atoms": 0.75}, {"formula": "Mn", "share_of_atoms": 0.25}], "energy_above_that_mixture_meV_per_atom": 106}, "notes_on_the_results": {"notes": ["The crystal's relaxation moved far from the starting structure.", "The crystal's relaxation began in space group Pmmn with 8 atoms in the primitive cell, and ended within 0.03 Å of the higher symmetry of space group I4/mmm.", "Another structure of this formula, one built by analogy with a form of VFe₃, in space group Fm-3m, lies 13 meV per atom above the crystal.", "In its magnetic order, a distortion shifts atoms by up to 0.03 Å, which is averaged out in the structure that is given."]}, "run_times": {"relaxation_and_ground_state": ["The learned potential PET-OMat, first guess at the structure, which DFT may not use (8 atoms): 9 s on 4 vCPUs (Intel Xeon).", "r²SCAN single point, 31 runs (8 atoms, spin-polarised): from 8 s (120 k-points) to 39 s (480 k-points, light settings) on 4 vCPUs (AMD EPYC), summing to 10 min.", "r²SCAN single point, 11 runs (spin-polarised): from 10 s (16 atoms, 250 k-points, light settings) to 19 s (16 atoms, 245 k-points, light settings) on 16 vCPUs (AMD EPYC), summing to 2.3 min.", "r²SCAN relaxation, 10 runs (8 atoms, spin-polarised): from 11 s (360 k-points, 5 steps) to 41 s (392 k-points, 11 steps) on 16 vCPUs (AMD EPYC), summing to 4.0 min.", "r²SCAN relaxation (8 atoms, 392 k-points, spin-polarised, 15 steps): 7.6 min on 16 vCPUs (AMD EPYC).", "r²SCAN single point, with its SCF unconverged (8 atoms, 480 k-points, spin-polarised, light settings): 4.4 min on 4 vCPUs (AMD EPYC).", "r²SCAN single point (8 atoms, 480 k-points, spin-polarised, light settings): 2.1 min on 16 vCPUs (AMD EPYC).", "r²SCAN single point with band energies (8 atoms, 810 k-points, bands at 209 k-points, spin-polarised): 16 s on 16 vCPUs (AMD EPYC).", "Together these used 5.3 vCPU-hours."]}}